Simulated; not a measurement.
{"material": "amorphous As₂₁In₁₇Ag₅Se₅₇", "nominal_atomic_percent": {"Ag": 5.0, "As": 21.0, "In": 17.0, "Se": 57.0}, "how_its_cells_were_made": "The learned potential PET-MAD-S 1.6 cooled 6 melts of about 100 atoms (starting temperature 1100 to 1300 K) at 8.4 to 10 K/ps, under 1 GPa and with its pressure corrected to DFT's, to 45% of their starting temperature, and then to 300 K in a few ps. VASP, in r²SCAN+rVV10 without spin, then relaxed each glass's atoms and volume at 0 K. The melts were cooled under a load, which was chosen to bring six trial glasses near their measured densities. So fast a quench leaves more disorder than a real glass has, and the composition may really crystallise or unmix.", "cell": "Number 3 of 6. One cell's values scatter about the glass's.", "atoms_in_the_cell": {"Ag": 5, "As": 20, "In": 17, "Se": 56}, "structure": {"method": "A learned potential's quench, last relaxed in r²SCAN+rVV10 by our DFT code.", "cubic_cell_side_angstrom": 13.907, "positions_angstrom": {"Ag": [[8.36, 12.94, 4.87], [10.33, 9.67, 6.31], [12.73, 10.19, 7.69], [0.88, 5.29, 3.58], [0.43, 11.73, 10.46]], "As": [[8.22, 4.16, 8.94], [1.02, 6.01, 8.16], [1.28, 1.52, 2.71], [11.38, 3.8, 1.78], [7.56, 6.44, 5.8], [10.99, 2.16, 9.21], [3.82, 8.12, 12.05], [1.84, 13.21, 3.66], [6.15, 11.62, 9.92], [3.16, 1.26, 10.41], [4.85, 0.71, 5.88], [13.35, 13.73, 8.92], [7.79, 1.05, 2.42], [3.95, 3.7, 2.99], [4.17, 6.86, 0.29], [1.63, 0.7, 13.39], [10.48, 2.63, 4.31], [13.54, 0.99, 0.92], [9.38, 3.29, 12.32], [7.62, 0.54, 8.3]], "In": [[7.27, 8.52, 12.95], [11.19, 6.37, 4.79], [4.29, 4.25, 9.72], [0.75, 7.26, 0.41], [0.23, 9.45, 3.72], [5.32, 11.86, 2.82], [8.03, 9.14, 3.13], [13.56, 7.99, 10.8], [12.48, 13.86, 5.1], [9.63, 10.95, 10.64], [9.27, 11.91, 1.21], [7.43, 9.02, 8.33], [3.12, 9.9, 7.75], [13.64, 4.36, 11.19], [4.11, 8.22, 4.42], [12.97, 11.44, 0.29], [7.32, 4.52, 1.31]], "Se": [[1.62, 9.03, 12.52], [12.67, 5.82, 9.07], [6.71, 2.14, 0.53], [13.79, 2.15, 4.53], [10.83, 12.25, 13.04], [6.83, 1.96, 6.5], [13.19, 2.17, 8.19], [12.55, 8.45, 5.57], [7.76, 12.67, 11.34], [13.36, 3.34, 0.46], [3.83, 6.15, 6.12], [10.8, 4.22, 6.14], [2.6, 10.24, 5.23], [4.9, 8.41, 8.78], [6.22, 6.01, 13.11], [10.05, 0.72, 1.71], [7.66, 2.16, 10.17], [12.78, 9.12, 1.37], [3.04, 2.43, 8.33], [13.53, 12.16, 3.21], [8.81, 6.65, 3.64], [9.85, 5.02, 0.21], [5.44, 13.62, 8.75], [0.82, 1.72, 11.32], [6.8, 12.66, 0.87], [6.28, 5.58, 8.86], [5.49, 9.23, 2.38], [1.91, 7.67, 2.81], [4.38, 2.75, 11.81], [5.6, 5.39, 3.17], [12.23, 10.21, 10.25], [2.95, 12.22, 1.84], [8.24, 3.24, 3.71], [12.48, 5.82, 2.55], [10.95, 13.65, 9.19], [5.1, 9.98, 12.98], [10.12, 0.73, 5.84], [9.74, 11.04, 3.71], [9.22, 7.14, 7.39], [12.71, 6.35, 12.71], [9.25, 5.2, 10.91], [2.46, 5.23, 13.84], [11.62, 2.46, 11.61], [6.65, 8.69, 5.62], [2.05, 5.65, 10.35], [4.82, 1.44, 3.57], [9.11, 9.08, 0.7], [0.95, 8.43, 8.43], [8.96, 11.13, 7.94], [2.58, 12.14, 8.99], [5.87, 12.41, 5.32], [2.73, 4.34, 5.07], [3.94, 11.46, 10.96], [13.77, 12.48, 6.89], [8.64, 8.51, 10.75], [1.19, 12.27, 12.91]]}}, "density": {"method": "The volume that VASP's r²SCAN+rVV10 gave after the learned potential's quench.", "known_error": "It was about 4% under the measured density in 32 chalcogenide glasses and films.", "g_per_cm3": 5.19}, "thermal_conductivity": {"method": "Calculated by the harmonic theory of Allen and Feldman, in r²SCAN+rVV10 without spin, by our plane-wave PAW DFT code. That relaxed the cell's atoms again at its volume, to 0.003 eV/Å, and found its force constants by perturbation theory, at 420 eV and Γ. They were interpolated to 4×4×4 wavevectors, with the long-ranged forces of the Born charges. A mode's diffusivity sums its couplings to the others by the heat flux, and we gave that sum's delta function a Gaussian's standard deviation of 0.4 meV, which is four spacings of the lower half of the modes. The modes have Bose–Einstein statistics, and the structure is frozen at every temperature. Anharmonicity, the long free paths of sound waves, any electrons' heat and a film's interfaces are left out.", "known_error": "It usually reads low, and it failed its check on changes. For about 35 chalcogenide glasses and films at room temperature, it gave a median of about 0.75 of the measured value, and 0.6 to 1.15 for eight in ten. Most bulk selenides read about 0.7, as did Ge₂Sb₂Te₅, the best-measured film, while one laboratory's films and two Te-rich glasses mostly read high. It followed the changes among bulk Ge–Ga–Se glasses, but among like tellurides it did worse than assuming none. Other temperatures are unchecked, and many such glasses soften or crystallise below 600 K.", "at_300_k_w_per_m_k": 0.195, "along_x_y_and_z_at_300_k_w_per_m_k": [0.208, 0.183, 0.194], "by_temperature_w_per_m_k": {"100 K": 0.173, "150 K": 0.186, "200 K": 0.191, "250 K": 0.194, "300 K": 0.195, "400 K": 0.197, "500 K": 0.197, "600 K": 0.198}}, "dielectric_response": {"method": "Perturbation theory in r²SCAN+rVV10 by our DFT code, on one shifted k-point, with the ions' part from the harmonic modes at Γ. One soft mode can dominate that part in a cell.", "known_error": "These weren't checked against measurements, and defect levels in a quenched cell's gap can inflate them. In 99 chalcogenide cells the electronic constant was a median 6% above that of a method in VASP, and the static one 9%. In this cell, the program warned that the k-points may be too few for this response.", "electronic_dielectric_constant": 9.46, "static_dielectric_constant": 18.6, "mean_born_charges_e": {"Ag": 0.99, "As": 1.85, "In": 3.29, "Se": -1.75}}, "run_times": ["r²SCAN+rVV10 relaxation, perturbation theory with a field and Allen–Feldman sums in our DFT code (98 atoms): 3,318 s on 16 vCPUs (AMD EPYC)."]}